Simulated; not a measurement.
{"formula": "LiBr", "space_group": "Fm-3m", "property": "the optical frequencies, with the atoms that move in each", "method": {"name": "lattice dynamics at Γ, starting from the crystal as relaxed in r²SCAN0", "program": "our DFT code", "run_in": "r²SCAN0", "as_run": ["Our DFT code calculated the vibrations at Γ by perturbation theory in r²SCAN0, for the relaxed crystal."], "in_general": "The harmonic frequencies at the zone centre of the primitive cell are calculated in the ground state's own method and magnetic order, for a metal or an insulator. They leave out the longitudinal shift, anharmonicity and the rest of the zone, so they can't show that a crystal is stable. Against 15 or more crystals' measurements, r²SCAN's and HSE06's highest frequency was typically 2 or 3% off, more if soft. Our DFT code gives the force constants, or VASP the forces on displaced atoms, from which our own scripts take them. The scripts impose the crystal's symmetry and the acoustic sum rule, and find the modes."}, "notes": ["Our DFT code calculated the vibrations at Γ by perturbation theory in r²SCAN0, for the relaxed crystal."], "values": {"lowest_optical_vibration_at_Γ_in_cm⁻¹": 158, "highest_vibration_at_Γ_without_the_longitudinal_shift_in_cm⁻¹": 158}, "structure": {"cell": {"a": 5.465}, "sites": [["Li", "4a", 0, 0, 0], ["Br", "4b", 0.5, 0.5, 0.5]], "relaxed_in": "r²SCAN0", "starting_structure": "a measured one from the Crystallography Open Database"}, "notes_on_the_results": {"notes": ["Optical vibrations at Γ in cm⁻¹: 158 (×3). Its kinetic energy is 92% Li. In a polar crystal these are the transverse frequencies.", "Each element's frequency in cm⁻¹, if one of its atoms moved in every primitive cell, all in step, with the other atoms held, as a root mean square over sites and directions: Li 152 and Br 45. That leaves out the forces between an atom and its own copies, the nearest 3.9 Å away, so an atom that moved alone could be far faster. The root mean square of all the frequencies at Γ, with the three acoustic ones as zero, is 112 cm⁻¹."]}, "run_times": {"this_calculation": ["Our DFT code, r²SCAN0 DFPT Γ-point phonons with their ground state (2 atoms, 6×6×6 k-mesh): 16 s on 16 vCPUs (Intel Xeon)."]}}